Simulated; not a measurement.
{"formula": "BaZn2Sb2", "space_group": "Pnma", "property": "pair of antisites", "of": {"defect": "Sb and Zn on each other's sites", "charge": 0}, "method": {"name": "r²SCAN+rVV10 supercell, relaxed in a fixed cell", "program": "dft", "known_error": "It wasn't checked against measurement; in our tests larger cells changed it by up to 0.52 eV, and may change it by more where the two atoms aren't neighbours or leave their sites."}, "notes": ["Two nearby atoms of unlike elements, from among Ba, Sb and Zn, were exchanged in a supercell of 60 atoms that repeats every 10.5 Å, and all atoms were relaxed in the fixed cell.", "Only the neutral defect was calculated, though in a crystal with a gap a charged one may cost less.", "An element's sites are numbered in the order in which the structure lists them.", "The values leave out spin–orbit coupling."], "caution": "The crystal's structure or ground state is in some doubt; see the notes after the results.", "structure": {"cell": {"a": 10.523, "b": 4.495, "c": 11.578}, "sites": [["Ba", "4c", 0.2452, 0.25, 0.1775], ["Zn", "4c", 0.0516, 0.25, 0.8801], ["Zn", "4c", 0.0975, 0.25, 0.4513], ["Sb", "4c", 0.3501, 0.25, 0.4628], ["Sb", "4c", 0.476, 0.25, 0.8385]], "relaxed_in": "r²SCAN+rVV10", "starting_structure": "a calculated one from the Materials Project"}, "values": {"energy_to_exchange_two_nearby_atoms_eV": 2.3}, "ground_state": {"method": "r²SCAN+rVV10", "program": "dft", "energy_above_hull_meV_per_atom": 0, "magnetic_order": "none"}, "notes_on_the_results": {"notes": ["The cheapest pair that stays exchanged is Sb2–Zn1 (2.65 Å), whose exchange takes 2.30 eV.", "The mean distance to the atoms that were nearest to each site goes from 2.71 to 2.47 Å with Zn on Sb2's site (1 Sb and 3 Zn) and from 2.69 to 2.98 Å with Sb on Zn1's site (3 Sb and 1 Zn, which end at 2.53 to 3.61 Å). Those atoms are each site's nearest before the swap, and needn't be so afterwards. One Sb atom moves by 0.8 Å.", "The crystal's gap in r²SCAN+rVV10 is 0.06 eV, and the swap leaves no level deep in it, and no free electrons or holes.", "A learned potential (PET-OMat) gave DFT its first guesses, and found no other low minimum by pushing the atoms around this pair, leaving aside any in which it goes back. Also relaxed: Sb2–Zn2 (2.75 Å), 0.41 eV higher; Sb1–Zn1 (2.79 Å), 0.51 eV higher; Sb1–Zn1 (2.65 Å), 0.52 eV higher; Sb1–Zn2 (5.31 Å), 1.29 eV higher; Sb1–Zn2 (5.45 Å), 1.36 eV higher; Ba–Zn2 (6.01 Å), 1.55 eV higher; Sb1–Zn2 (5.22 Å), 1.57 eV higher. Sb1–Zn2 (2.66 Å), Ba–Zn2 (3.53 Å), Ba–Zn2 (3.83 Å), Ba–Zn1 (3.89 Å), Ba–Zn2 (4.00 Å), Sb2–Zn2 (2.71 Å), Ba–Zn1 (3.91 Å), Ba–Sb1 (3.50 Å) and Ba–Sb2 (3.73 Å) don't count, since on relaxing one of the two atoms goes back to its own site. But the exchange of Sb1–Zn2 (2.66 Å) then leaves another defect, with an atom of Zn 2.1 Å from the nearest Zn site. That takes only about 1.5 eV, on the relaxation's k-points and with no further check, so the crystal may disorder more easily than its swap suggests. Further pairs were relaxed only with that potential, which puts Ba–Zn1 (4.00 Å), Ba–Sb2 (3.70 Å), Ba–Sb1 (3.48 Å) and 2 more higher, though it can misrank them.", "The remaining notes are on the crystal's structure and ground state.", "Learned potentials relaxed some other structures of this formula and put them higher, and DFT didn't calculate them, so one may still be lower.", "In r²SCAN+rVV10, a gap as narrow as this crystal's is often half the real one, or less."]}, "run_times": {"this_property": ["The learned potential PET-OMat, relaxations of a supercell with an antisite pair, 2 runs (60 atoms): 51 s (6 defect positions) and 68 s (16 defect positions) on 16 vCPUs (AMD EPYC).", "r²SCAN+rVV10 relaxation in a fixed cell, 19 runs (60 atoms, 12 k-points): from 58 s (4 steps) to 6.5 min (29 steps) on 16 vCPUs (AMD EPYC), summing to 52 min.", "r²SCAN+rVV10 single point, 5 runs: from 27 s (20 atoms, 288 k-points) to 4.2 min (60 atoms, 96 k-points) on 16 vCPUs (AMD EPYC), summing to 15 min.", "r²SCAN+rVV10 single point (20 atoms, 36 k-points): 20 s on 4 vCPUs (AMD EPYC).", "Together these used 19 vCPU-hours.", "Its runs, timed or not, include those on the perfect crystal."]}}